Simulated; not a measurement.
{"formula": "C2H6N4O4PRb", "space_group": "Fdd2", "property": "Raman spectrum", "method": {"name": "harmonic modes at Γ, from force constants by displacements in r²SCAN+rVV10, and Born charges and Raman tensors by perturbation theory in r²SCAN, with Placzek's formula for a powder's areas at 532 nm and 300 K, off resonance", "program": "The DFT code, with our own scripts for the modes, their symmetries and their areas", "known_error": "In our tests on 40 insulators, half of 110 measured Raman lines were met within 1.4%, and nine in ten within 7%; the line of largest area was the one that is measured strongest in 8 of 10 crystals (whose spectra we took from memory), and no efficiency was set against a measured one."}, "notes": ["Strongest means of largest area. Widths aren't calculated, and a narrow line may stand taller.", "Only a few kinds of bond are examined in naming a mode's motion, so it may also stretch others.", "Polar modes are given at their transverse frequencies, with only the Raman area that is scattered within about 15 cm⁻¹ of those. Their longitudinal and oblique waves scatter at other frequencies, and are left out of the lines, the total and the shares.", "Stability away from Γ wasn't calculated.", "The remaining notes are on the crystal's structure and ground state.", "The gap in r²SCAN+rVV10 is typically 20 to 30% too narrow, by our tests."], "structure": {"cell": {"a": 10.609, "b": 12.538, "c": 11.061}, "sites": [["Rb", "8a", 0, 0, -0.0008], ["C", "16b", 0.0845, 0.1375, 0.7157], ["P", "8a", 0, 0, 0.3196], ["O", "16b", 0.0129, 0.3608, 0.2801], ["O", "16b", 0.0295, 0.1008, 0.253], ["N", "16b", 0.0984, 0.2978, 0.9512], ["N", "16b", 0.1247, 0.229, 0.6607], ["H", "16b", 0.0312, 0.2929, 0.8866], ["H", "16b", 0.0715, 0.2941, 0.6839], ["H", "16b", 0.1113, 0.4792, 0.2317]], "relaxed_in": "r²SCAN+rVV10", "starting_structure": "a calculated one from the Materials Project"}, "values": {"lines_allowed_by_symmetry": 105, "strongest_line_cm-1": 3359, "strongest_line_percent_of_area": 17, "strongest_line_efficiency_1e-9_per_cm_per_sr": 69, "total_efficiency_1e-9_per_cm_per_sr": 410, "lines": [{"frequency_cm-1": 67, "symmetry": "B2", "area_percent_of_strongest": 2, "kinetic_energy_and_motion": "Rb 48%, N 20%, O 16%"}, {"frequency_cm-1": 69, "symmetry": "B1", "area_percent_of_strongest": "<1", "kinetic_energy_and_motion": "Rb 85%"}, {"frequency_cm-1": 82, "symmetry": "B2", "area_percent_of_strongest": "<1", "kinetic_energy_and_motion": "Rb 90%"}, {"frequency_cm-1": 82, "symmetry": "A2", "area_percent_of_strongest": 2, "kinetic_energy_and_motion": "Rb 98%"}, {"frequency_cm-1": 84, "symmetry": "B1", "area_percent_of_strongest": 1, "kinetic_energy_and_motion": "O 50%, Rb 25%; turns C₂H₆PO₄N₄ groups"}, {"frequency_cm-1": 97, "symmetry": "A1", "area_percent_of_strongest": 2, "kinetic_energy_and_motion": "Rb 65%, N 16%"}, {"frequency_cm-1": 101, "symmetry": "B1", "area_percent_of_strongest": "<1", "kinetic_energy_and_motion": "Rb 38%, N 24%, O 20%"}, {"frequency_cm-1": 104, "symmetry": "B2", "area_percent_of_strongest": 2, "kinetic_energy_and_motion": "O 39%, N 27%, P 18%; turns C₂H₆PO₄N₄ groups"}, {"frequency_cm-1": 113, "symmetry": "A2", "area_percent_of_strongest": 7, "kinetic_energy_and_motion": "N 41%, O 33%, P 17%"}, {"frequency_cm-1": 115, "symmetry": "B2", "area_percent_of_strongest": 14, "kinetic_energy_and_motion": "N 41%, Rb 20%, O 18%"}, {"frequency_cm-1": 121, "symmetry": "B1", "area_percent_of_strongest": 3, "kinetic_energy_and_motion": "N 44%, O 27%"}, {"frequency_cm-1": 134, "symmetry": "B1", "area_percent_of_strongest": "<1", "kinetic_energy_and_motion": "O 39%, N 31%"}, {"frequency_cm-1": 140, "symmetry": "A2", "area_percent_of_strongest": 3, "kinetic_energy_and_motion": "N 52%, O 26%"}, {"frequency_cm-1": 144, "symmetry": "B2", "area_percent_of_strongest": "<1", "kinetic_energy_and_motion": "O 67%; turns C₂H₆PO₄N₄ groups"}, {"frequency_cm-1": 145, "symmetry": "A1", "area_percent_of_strongest": 2, "kinetic_energy_and_motion": "O 40%, N 40%, C 16%; turns C₂H₆PO₄N₄ groups"}, {"frequency_cm-1": 148, "symmetry": "B2", "area_percent_of_strongest": 24, "kinetic_energy_and_motion": "N 85%; bends C₂H₆PO₄N₄ groups"}, {"frequency_cm-1": 154, "symmetry": "A1", "area_percent_of_strongest": 30, "kinetic_energy_and_motion": "O 66%; bends C₂H₆PO₄N₄ groups"}, {"frequency_cm-1": 154, "symmetry": "A2", "area_percent_of_strongest": 2, "kinetic_energy_and_motion": "N 46%, O 40%; bends C₂H₆PO₄N₄ groups"}, {"frequency_cm-1": 158, "symmetry": "B1", "area_percent_of_strongest": 18, "kinetic_energy_and_motion": "N 62%, O 27%; bends C₂H₆PO₄N₄ groups"}, {"frequency_cm-1": 170, "symmetry": "A1", "area_percent_of_strongest": 27, "kinetic_energy_and_motion": "N 54%, O 34%; bends C₂H₆PO₄N₄ groups"}, {"frequency_cm-1": 178, "symmetry": "B1", "area_percent_of_strongest": 1, "kinetic_energy_and_motion": "N 50%, O 44%; bends C₂H₆PO₄N₄ groups"}, {"frequency_cm-1": 185, "symmetry": "A2", "area_percent_of_strongest": 4, "kinetic_energy_and_motion": "O 70%; bends C₂H₆PO₄N₄ groups"}, {"frequency_cm-1": 195, "symmetry": "B2", "area_percent_of_strongest": 6, "kinetic_energy_and_motion": "O 68%, N 27%; bends C₂H₆PO₄N₄ groups"}, {"frequency_cm-1": 230, "symmetry": "B2", "area_percent_of_strongest": "<1", "kinetic_energy_and_motion": "O 60%, N 26%; bends C₂H₆PO₄N₄ groups"}, {"frequency_cm-1": 236, "symmetry": "B1", "area_percent_of_strongest": 1, "kinetic_energy_and_motion": "O 62%, N 26%; bends C₂H₆PO₄N₄ groups"}, {"frequency_cm-1": 237, "symmetry": "A2", "area_percent_of_strongest": "<1", "kinetic_energy_and_motion": "N 44%, O 41%; bends C₂H₆PO₄N₄ groups"}, {"frequency_cm-1": 248, "symmetry": "A1", "area_percent_of_strongest": 6, "kinetic_energy_and_motion": "N 44%, O 41%; bends C₂H₆PO₄N₄ groups"}, {"frequency_cm-1": 317, "symmetry": "A1", "area_percent_of_strongest": 10, "kinetic_energy_and_motion": "O 59%, N 28%; bends C₂H₆PO₄N₄ groups"}, {"frequency_cm-1": 329, "symmetry": "A2", "area_percent_of_strongest": 5, "kinetic_energy_and_motion": "O 56%, N 31%; bends C₂H₆PO₄N₄ groups"}, {"frequency_cm-1": 346, "symmetry": "A1", "area_percent_of_strongest": 1, "kinetic_energy_and_motion": "N 66%, O 27%; bends C₂H₆PO₄N₄ groups"}, {"frequency_cm-1": 348, "symmetry": "A2", "area_percent_of_strongest": "<1", "kinetic_energy_and_motion": "N 59%, O 31%; bends C₂H₆PO₄N₄ groups"}, {"frequency_cm-1": 385, "symmetry": "B2", "area_percent_of_strongest": 4, "kinetic_energy_and_motion": "O 62%, N 16%; bends C₂H₆PO₄N₄ groups"}, {"frequency_cm-1": 397, "symmetry": "A1", "area_percent_of_strongest": 11, "kinetic_energy_and_motion": "O 75%; bends C₂H₆PO₄N₄ groups"}, {"frequency_cm-1": 398, "symmetry": "A2", "area_percent_of_strongest": 2, "kinetic_energy_and_motion": "O 72%; bends C₂H₆PO₄N₄ groups"}, {"frequency_cm-1": 402, "symmetry": "B1", "area_percent_of_strongest": "<1", "kinetic_energy_and_motion": "O 51%, P 22%, N 18%; bends C₂H₆PO₄N₄ groups"}, {"frequency_cm-1": 415, "symmetry": "B1", "area_percent_of_strongest": 6, "kinetic_energy_and_motion": "O 60%, N 20%; bends C₂H₆PO₄N₄ groups"}, {"frequency_cm-1": 416, "symmetry": "B2", "area_percent_of_strongest": "<1", "kinetic_energy_and_motion": "O 46%, N 26%; bends C₂H₆PO₄N₄ groups"}, {"frequency_cm-1": 538, "symmetry": "A2", "area_percent_of_strongest": "<1", "kinetic_energy_and_motion": "O 49%, P 33%; bends C₂H₆PO₄N₄ groups"}, {"frequency_cm-1": 544, "symmetry": "A1", "area_percent_of_strongest": 4, "kinetic_energy_and_motion": "O 48%, P 38%; bends C₂H₆PO₄N₄ groups"}, {"frequency_cm-1": 553, "symmetry": "B1", "area_percent_of_strongest": 2, "kinetic_energy_and_motion": "P 42%, O 34%; bends C₂H₆PO₄N₄ groups"}, {"frequency_cm-1": 558, "symmetry": "B2", "area_percent_of_strongest": 2, "kinetic_energy_and_motion": "P 46%, O 34%; bends C₂H₆PO₄N₄ groups"}, {"frequency_cm-1": 590, "symmetry": "A1", "area_percent_of_strongest": 2, "kinetic_energy_and_motion": "N 32%, H 32%, O 24%; bends C₂H₆PO₄N₄ groups"}, {"frequency_cm-1": 603, "symmetry": "B2", "area_percent_of_strongest": 3, "kinetic_energy_and_motion": "H 39%, N 23%, O 22%; bends C₂H₆PO₄N₄ groups"}, {"frequency_cm-1": 606, "symmetry": "A2", "area_percent_of_strongest": "<1", "kinetic_energy_and_motion": "N 31%, H 28%, O 25%; bends C₂H₆PO₄N₄ groups"}, {"frequency_cm-1": 613, "symmetry": "B1", "area_percent_of_strongest": "<1", "kinetic_energy_and_motion": "H 28%, N 26%, O 23%; bends C₂H₆PO₄N₄ groups"}, {"frequency_cm-1": 615, "symmetry": "A1", "area_percent_of_strongest": "<1", "kinetic_energy_and_motion": "H 85%; bends C₂H₆PO₄N₄ groups"}, {"frequency_cm-1": 627, "symmetry": "A2", "area_percent_of_strongest": 1, "kinetic_energy_and_motion": "H 87%; bends C₂H₆PO₄N₄ groups"}, {"frequency_cm-1": 650, "symmetry": "B1", "area_percent_of_strongest": 1, "kinetic_energy_and_motion": "H 82%; bends C₂H₆PO₄N₄ groups"}, {"frequency_cm-1": 654, "symmetry": "B2", "area_percent_of_strongest": 2, "kinetic_energy_and_motion": "H 72%, N 16%; bends C₂H₆PO₄N₄ groups"}, {"frequency_cm-1": 692, "symmetry": "B2", "area_percent_of_strongest": "<1", "kinetic_energy_and_motion": "H 78%; bends C₂H₆PO₄N₄ groups"}, {"frequency_cm-1": 750, "symmetry": "B1", "area_percent_of_strongest": "<1", "kinetic_energy_and_motion": "H 76%; bends C₂H₆PO₄N₄ groups"}, {"frequency_cm-1": 750, "symmetry": "A2", "area_percent_of_strongest": "<1", "kinetic_energy_and_motion": "H 53%, C 32%; bends C₂H₆PO₄N₄ groups"}, {"frequency_cm-1": 750, "symmetry": "A1", "area_percent_of_strongest": "<1", "kinetic_energy_and_motion": "C 59%, H 29%; bends C₂H₆PO₄N₄ groups"}, {"frequency_cm-1": 766, "symmetry": "A2", "area_percent_of_strongest": 1, "kinetic_energy_and_motion": "H 62%, C 31%; bends C₂H₆PO₄N₄ groups"}, {"frequency_cm-1": 767, "symmetry": "B1", "area_percent_of_strongest": "<1", "kinetic_energy_and_motion": "H 57%, C 36%; bends C₂H₆PO₄N₄ groups"}, {"frequency_cm-1": 769, "symmetry": "A1", "area_percent_of_strongest": 1, "kinetic_energy_and_motion": "H 90%; bends C₂H₆PO₄N₄ groups"}, {"frequency_cm-1": 784, "symmetry": "B2", "area_percent_of_strongest": "<1", "kinetic_energy_and_motion": "C 72%; bends C₂H₆PO₄N₄ groups"}, {"frequency_cm-1": 787, "symmetry": "B1", "area_percent_of_strongest": "<1", "kinetic_energy_and_motion": "H 56%, C 27%; bends C₂H₆PO₄N₄ groups"}, {"frequency_cm-1": 826, "symmetry": "A1", "area_percent_of_strongest": "<1", "kinetic_energy_and_motion": "H 72%, C 18%; bends C₂H₆PO₄N₄ groups"}, {"frequency_cm-1": 831, "symmetry": "A2", "area_percent_of_strongest": "<1", "kinetic_energy_and_motion": "N 69%; stretches P–N symmetrically"}, {"frequency_cm-1": 845, "symmetry": "A2", "area_percent_of_strongest": 2, "kinetic_energy_and_motion": "H 72%, C 15%; bends C₂H₆PO₄N₄ groups"}, {"frequency_cm-1": 845, "symmetry": "A1", "area_percent_of_strongest": 47, "kinetic_energy_and_motion": "N 67%; stretches P–N symmetrically"}, {"frequency_cm-1": 851, "symmetry": "B2", "area_percent_of_strongest": 3, "kinetic_energy_and_motion": "H 85%; bends C₂H₆PO₄N₄ groups"}, {"frequency_cm-1": 874, "symmetry": "B1", "area_percent_of_strongest": "<1", "kinetic_energy_and_motion": "N 64%, P 17%; stretches P–N antisymmetrically"}, {"frequency_cm-1": 883, "symmetry": "B2", "area_percent_of_strongest": "<1", "kinetic_energy_and_motion": "N 56%, H 20%, P 16%; stretches P–N antisymmetrically"}, {"frequency_cm-1": 1055, "symmetry": "B1", "area_percent_of_strongest": 3, "kinetic_energy_and_motion": "N 62%, H 20%; stretches C–N symmetrically"}, {"frequency_cm-1": 1055, "symmetry": "A1", "area_percent_of_strongest": 5, "kinetic_energy_and_motion": "O 72%, P 20%; stretches P–O symmetrically"}, {"frequency_cm-1": 1057, "symmetry": "B2", "area_percent_of_strongest": 1, "kinetic_energy_and_motion": "N 65%, H 21%; stretches C–N symmetrically"}, {"frequency_cm-1": 1062, "symmetry": "A2", "area_percent_of_strongest": "<1", "kinetic_energy_and_motion": "O 51%, N 33%"}, {"frequency_cm-1": 1072, "symmetry": "A1", "area_percent_of_strongest": 24, "kinetic_energy_and_motion": "N 64%, H 20%; stretches C–N symmetrically"}, {"frequency_cm-1": 1079, "symmetry": "A2", "area_percent_of_strongest": "<1", "kinetic_energy_and_motion": "N 35%, O 31%, P 18%"}, {"frequency_cm-1": 1119, "symmetry": "B2", "area_percent_of_strongest": 1, "kinetic_energy_and_motion": "H 56%, N 21%, O 20%; bends C₂H₆PO₄N₄ groups"}, {"frequency_cm-1": 1122, "symmetry": "B1", "area_percent_of_strongest": "<1", "kinetic_energy_and_motion": "H 59%, N 22%, O 15%; bends C₂H₆PO₄N₄ groups"}, {"frequency_cm-1": 1137, "symmetry": "A1", "area_percent_of_strongest": 22, "kinetic_energy_and_motion": "H 58%, N 20%, O 18%; bends C₂H₆PO₄N₄ groups"}, {"frequency_cm-1": 1143, "symmetry": "A2", "area_percent_of_strongest": "<1", "kinetic_energy_and_motion": "H 62%, N 20%; bends C₂H₆PO₄N₄ groups"}, {"frequency_cm-1": 1233, "symmetry": "B2", "area_percent_of_strongest": 4, "kinetic_energy_and_motion": "O 51%, P 43%; stretches P–O antisymmetrically"}, {"frequency_cm-1": 1240, "symmetry": "B1", "area_percent_of_strongest": "<1", "kinetic_energy_and_motion": "O 51%, P 42%; stretches P–O antisymmetrically"}, {"frequency_cm-1": 1415, "symmetry": "A2", "area_percent_of_strongest": "<1", "kinetic_energy_and_motion": "H 57%, N 15%; bends C₂H₆PO₄N₄ groups"}, {"frequency_cm-1": 1422, "symmetry": "A1", "area_percent_of_strongest": 5, "kinetic_energy_and_motion": "H 57%, N 19%; bends C₂H₆PO₄N₄ groups"}, {"frequency_cm-1": 1442, "symmetry": "B1", "area_percent_of_strongest": 1, "kinetic_energy_and_motion": "H 63%, N 16%; bends C₂H₆PO₄N₄ groups"}, {"frequency_cm-1": 1447, "symmetry": "B2", "area_percent_of_strongest": "<1", "kinetic_energy_and_motion": "H 63%; bends C₂H₆PO₄N₄ groups"}, {"frequency_cm-1": 1453, "symmetry": "B1", "area_percent_of_strongest": "<1", "kinetic_energy_and_motion": "C 65%, N 19%; stretches C–N antisymmetrically"}, {"frequency_cm-1": 1458, "symmetry": "B2", "area_percent_of_strongest": "<1", "kinetic_energy_and_motion": "C 62%, N 20%, H 17%; stretches C–N antisymmetrically"}, {"frequency_cm-1": 1492, "symmetry": "A1", "area_percent_of_strongest": 1, "kinetic_energy_and_motion": "C 59%, H 26%; stretches C–N antisymmetrically"}, {"frequency_cm-1": 1517, "symmetry": "A2", "area_percent_of_strongest": 2, "kinetic_energy_and_motion": "C 63%, H 17%, N 17%; stretches C–N antisymmetrically"}, {"frequency_cm-1": 1567, "symmetry": "B1", "area_percent_of_strongest": 1, "kinetic_energy_and_motion": "H 70%, C 17%; bends C₂H₆PO₄N₄ groups"}, {"frequency_cm-1": 1570, "symmetry": "A2", "area_percent_of_strongest": 6, "kinetic_energy_and_motion": "H 58%, C 26%; bends C₂H₆PO₄N₄ groups"}, {"frequency_cm-1": 1604, "symmetry": "B2", "area_percent_of_strongest": 5, "kinetic_energy_and_motion": "H 72%; bends C₂H₆PO₄N₄ groups"}, {"frequency_cm-1": 1608, "symmetry": "A1", "area_percent_of_strongest": 4, "kinetic_energy_and_motion": "H 62%, C 21%; bends C₂H₆PO₄N₄ groups"}, {"frequency_cm-1": 1654, "symmetry": "B2", "area_percent_of_strongest": "<1", "kinetic_energy_and_motion": "C 50%, H 27%"}, {"frequency_cm-1": 1657, "symmetry": "A1", "area_percent_of_strongest": 7, "kinetic_energy_and_motion": "C 41%, H 36%"}, {"frequency_cm-1": 1690, "symmetry": "A2", "area_percent_of_strongest": "<1", "kinetic_energy_and_motion": "H 46%, C 32%, N 16%"}, {"frequency_cm-1": 1701, "symmetry": "B1", "area_percent_of_strongest": "<1", "kinetic_energy_and_motion": "C 45%, H 31%"}, {"frequency_cm-1": 3298, "symmetry": "B2", "area_percent_of_strongest": 13, "kinetic_energy_and_motion": "H 93%; stretches N–H"}, {"frequency_cm-1": 3299, "symmetry": "A1", "area_percent_of_strongest": 34, "kinetic_energy_and_motion": "H 93%; stretches N–H"}, {"frequency_cm-1": 3302, "symmetry": "B1", "area_percent_of_strongest": 12, "kinetic_energy_and_motion": "H 93%; stretches N–H"}, {"frequency_cm-1": 3326, "symmetry": "A2", "area_percent_of_strongest": 12, "kinetic_energy_and_motion": "H 93%; stretches N–H"}, {"frequency_cm-1": 3356, "symmetry": "A2", "area_percent_of_strongest": 20, "kinetic_energy_and_motion": "H 95%; stretches N–H"}, {"frequency_cm-1": 3359, "symmetry": "A1", "area_percent_of_strongest": 100, "kinetic_energy_and_motion": "H 94%; stretches N–H"}, {"frequency_cm-1": 3380, "symmetry": "B2", "area_percent_of_strongest": "<1", "kinetic_energy_and_motion": "H 95%; stretches N–H"}, {"frequency_cm-1": 3385, "symmetry": "B1", "area_percent_of_strongest": 3, "kinetic_energy_and_motion": "H 94%; stretches N–H"}, {"frequency_cm-1": 3555, "symmetry": "B1", "area_percent_of_strongest": 4, "kinetic_energy_and_motion": "H 92%; stretches N–H"}, {"frequency_cm-1": 3558, "symmetry": "B2", "area_percent_of_strongest": 3, "kinetic_energy_and_motion": "H 91%; stretches N–H antisymmetrically"}, {"frequency_cm-1": 3558, "symmetry": "A1", "area_percent_of_strongest": 6, "kinetic_energy_and_motion": "H 92%; stretches N–H"}, {"frequency_cm-1": 3562, "symmetry": "A2", "area_percent_of_strongest": 3, "kinetic_energy_and_motion": "H 91%; stretches N–H antisymmetrically"}], "optical_modes_by_where_symmetry_allows_them": {"Raman": "26A2", "Raman and infrared": "25A1 + 27B1 + 27B2"}, "mean_electronic_permittivity": 2.55}, "ground_state": {"method": "r²SCAN+rVV10", "program": "dft", "energy_above_hull_meV_per_atom": 21, "magnetic_order": "none"}, "notes_on_the_results": {"notes": ["In the vibration at 3359 cm⁻¹, with the largest move of an atom taken as 0.1 Å, the first-order changes of length include +0.01 to +0.11 Å for N–H (1.01 to 1.02 Å long).", "For the three strongest lines, the sites with at least 15% of the kinetic energy are: H3 (84%) in the A1 line at 3359 cm⁻¹; N2 (51%) and N1 (16%) in the A1 line at 845 cm⁻¹; H2 (92%) in the A1 line at 3299 cm⁻¹. An element's sites are numbered in the structure's order."]}, "run_times": {"this_property": ["r²SCAN+rVV10 finite-difference Γ-point phonons with their ground state (36 atoms, 3×3×3 k-mesh): 3.8 min on 16 vCPUs (AMD EPYC).", "r²SCAN DFPT permittivity and Born charges with their ground state (36 atoms, 3×3×3 k-mesh, further k-points of its own for the field's response): 16 s on 16 vCPUs (AMD EPYC).", "r²SCAN DFPT Raman tensors and χ⁽²⁾ with their ground state (36 atoms, 2×2×2 k-mesh, 3×3×3 k-mesh for the density and further k-points of its own for the field's response): 50 s on 16 vCPUs (AMD EPYC).", "Together these used 78 vCPU-minutes."]}}